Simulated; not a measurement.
{"subject": "Diffusion of one Mo adatom on one layer of pseudomorphic Co on Rh(111)", "series": ["Adatoms on one layer of pseudomorphic Co on Rh(111), in which the adatom changes", "Mo adatoms on Rh(111), with a pseudomorphic cap beneath them, in which the cap changes"], "substrate": "The cell has Co₁₆Rh₄₈ and one adatom, in 10.69 × 10.69 Å at 60°, and is 22.1 Å high. It was cut from the fcc crystal (a = 3.780 Å in PBEsol), with close-packed rows along x, and its lowest 32 atoms are held. The added element's arrangement is a chosen model, begun on the sites that continue the metal's own stacking, and wasn't compared with others, such as mixed, clustered or misfitted ones. In PBEsol the slab's moments of over 0.3 μB are all parallel. The clean slab was relaxed in each semilocal method, also from one random shake, which found nothing lower by over 0.02 eV. No other reconstruction was tried, whatever the real face does.", "method": {"PBEsol": "Plane-wave PAW in the DFT code, with a cutoff of 420 eV (the middle of a smooth one), 3 × 3 k-points centred on Γ, Gaussian smearing of 0.15 eV extrapolated to zero, and a dipole correction. Spin is collinear, with a free moment. Each site and saddle is converged to 0.03 eV/Å on DFT's own forces, and each saddle's DFT curvature along its path is negative or nearly zero, unless a doubt says otherwise. Forces had an SCF tolerance of 1e-6 eV an atom, which is looser than the default. Each energy had the default, and the program's search for lower electronic states. In a magnetic slab that search keeps the order of the slab's moments.", "r²SCAN+rVV10": "Converged in the same way at its own lattice constant (+0.2%), with a cutoff of 510 eV. PBEsol's points didn't give its barriers, so it had a search of its own, from those paths.", "RPBE": "Converged in the same way at its own lattice constant (+1.9%), with a cutoff of 420 eV. Its points began at PBEsol's, and it had no search of its own for other sites or paths.", "search": "The learned potential PET-OMat-S v1.0.0, corrected to this case's 22 PBEsol points, proposed the structures. From 6 unlike places it found 2 sites and traced 2 paths between sites, and 1 exchange with one surface atom, of which DFT followed the lowest if it came within about 0.6 eV of the hops. Every energy here is DFT's, but which sites a saddle joins, and the stability of each point in other directions, rest on that corrected potential.", "left_out": "The energies have no zero-point or thermal part, and no spin–orbit coupling. The cell is neutral, and the surface has no defects but those named."}, "known_errors": ["No measurement on a strained, capped, alloyed or partly covered metal was compared. Against 87 measured barriers on flat faces, mostly of metals, r²SCAN+rVV10's median error is 26% (0.08 eV), more often too high than too low, which misses our mark of 20%. Between cases that share an adatom or a substrate and differ by over 0.1 eV, it has the right order in 169 of 186 pairs, with a mean error of 47% of the mean difference. The measurements have errors too, and those of different laboratories sometimes differ severalfold. On the 67 that all three have, the median errors are 25% in r²SCAN+rVV10, 26% in PBEsol and 19% in RPBE.", "Against 26 measured adsorption energies of metal atoms, nearly all on metals, r²SCAN+rVV10's median error is 26% (0.53 eV; always guessing the measured median gives 15%), and it binds too strongly in 21. That misses our mark of 10%.", "A harder search from other starts, begun on another potential, was made for 24 random cases of this sort. It changed none of 31 barriers by over 0.03 eV, and 2 more had a value in only one of the searches. Rearranged structures are only met by chance, and it met one over 0.1 eV below the usual search's lowest in 1 of those cases. In one its lowest site was 1.6 eV (20%) higher.", "In 15 random cases on flat metals, two more layers with a finer k-mesh and more vacuum changed barriers by a mean of 0.01 eV (2% of their mean size) and at most 0.03 eV, and adsorption energies by a mean of 0.04 eV (1% or less of their mean size) and at most 0.14 eV. In 1 case the larger cell gave no barrier. In one more the two cells' lowest sites were unlike structures, 2.8 eV apart.", "In 11 random cases on flat metals, a wider cell changed barriers by a mean of 0.01 eV (3% of their mean size) and at most 0.07 eV, and adsorption energies by a mean of 0.04 eV (1% of their mean size) and at most 0.11 eV. In one more the two cells' lowest sites were unlike structures, 1.1 eV apart."], "meanings": "An adsorption energy is from the clean slab and the free atom, and is negative where the atom binds. A barrier for hopping is the highest saddle on the lowest route that was found from the adatom's lowest site to a copy of it, less that site's energy. A structure counts as rearranged, and not as a site, if an atom of the slab has left its place, or if the adatom lies over 2 Å below where it would touch the slab from above (by covalent radii). In an exchange the adatom takes a surface atom's place, and that atom becomes the adatom. Its barrier also counts from the lowest site.", "doubts": ["Some of these results are doubtful; see the notes after them."], "energies_eV": {"barrier for hopping, in the easiest direction": {"PBEsol": 0.641, "r²SCAN+rVV10": 0.779, "RPBE": 0.543}, "barrier for exchange with a surface atom": {"PBEsol": 0.496, "r²SCAN+rVV10": 0.488, "RPBE": 0.497}, "adsorption energy": {"PBEsol": -6.153, "r²SCAN+rVV10": -4.298, "RPBE": -4.311}, "adsorption energy in the rearranged structure": {"PBEsol": -6.542}}, "agreement_between_methods": ["The barrier for hopping spans 0.236 eV among these 3 methods, or 36% of their mean size.", "The adsorption energy spans 1.855 eV among these 3 methods, or 38% of their mean size.", "Of the easiest hop and exchange, exchange is lower in PBEsol, r²SCAN+rVV10 and RPBE.", "They agree on the sign of each energy that more than one of them gives."], "rates_per_second": {"about": "At 25, 100, 250 and 400 °C, for crossing one copy of that saddle from the site that its barrier counts from, by transition-state theory with no tunnelling or recrossing. Every method takes PBEsol's prefactors, which treat the adatom alone, on a held slab, as a quantum harmonic oscillator. The prefactors haven't been checked against measurements, and an error of 0.1 eV in a barrier changes a rate 49-fold at 25 °C and 5.6-fold at 400 °C.", "hopping, in the easiest direction": {"prefactor": "3.4e12, 3.4e12, 3.4e12, 3.4e12 (from vibrations of 4.5, 4.5 and 4.8 THz at the site, and 5.0 and 5.8 THz across the saddle)", "PBEsol": "5.0e1, 7.6e3, 2.3e6, 5.4e7", "r²SCAN+rVV10": "2.3e-1, 1.0e2, 1.1e5, 5.0e6", "RPBE": "2.3e3, 1.6e5, 2.0e7, 2.9e8", "fastest_over_slowest": "9.8e3, 1.5e3, 1.9e2, 58"}, "exchange with a surface atom": {"prefactor": "3.4e12, 3.4e12, 3.4e12, 3.4e12 (assumed to be that for hopping in the easiest direction, so these rates may be tenfold off or more)", "PBEsol": "1.4e4, 6.9e5, 5.7e7, 6.6e8", "r²SCAN+rVV10": "1.9e4, 8.8e5, 6.8e7, 7.6e8", "RPBE": "1.4e4, 6.7e5, 5.6e7, 6.5e8", "fastest_over_slowest": "1.4, 1.3, 1.2, 1.2"}}, "routes_in_PBEsol": {"barrier for hopping, in the easiest direction": "Routes of this height span the whole plane. On the corrected potential one of them has 2 moves, of 1.6 and 1.6 Å, and advances by (1.3, -2.3) Å.", "barrier for exchange with a surface atom": "On the corrected potential the Co atom that is pushed out ends 3.7 Å from where the adatom was."}, "sites_and_saddles_in_PBEsol": {"lowest site": {"place": "an hcp hollow (above an atom of the second layer)", "nearest_neighbours_A": "3 Co at 2.20, 1 Rh at 2.68", "height_over_the_clean_slab's_outermost_atom_A": 0.84, "most_displaced_atom_of_the_slab": "Co, by 0.48 Å", "adatom's_Bader_charge_e": 0.51, "adatom's_Hirshfeld_moment_muB_along_the_top_layer's": -0.57, "change_in_the_work_function_eV": -0.17, "atoms_around_the_adatom_A": "Mo 0.00 0.00 0.00; Co 0.00 -2.02 -0.86; Co 1.75 1.01 -0.86; Co -1.75 1.01 -0.86; Rh 0.00 0.00 -2.68; Co 2.62 -1.51 -0.82; Co -2.62 -1.51 -0.82; Co 0.00 3.02 -0.82; Rh 1.37 -2.32 -2.85; Rh 2.69 -0.02 -2.85; Rh -1.37 -2.32 -2.85; Rh 1.33 2.34 -2.85; Rh -2.69 -0.02 -2.85; Rh -1.33 2.34 -2.85"}, "saddle of the hop": {"energy_over_the_lowest_site_eV": 0.641, "place": "0.2 Å from a bridge", "nearest_neighbours_A": "2 Co at 2.12, 1 Co at 2.41", "height_over_the_clean_slab's_outermost_atom_A": 1.26, "most_displaced_atom_of_the_slab": "Co, by 0.34 Å", "adatom's_Bader_charge_e": 0.41, "adatom's_Hirshfeld_moment_muB_along_the_top_layer's": -0.57, "change_in_the_work_function_eV": -0.43, "adatom's_rough_share_of_the_motion_along_the_path": 0.69, "atoms_around_the_adatom_A": "Mo 0.00 0.00 0.00; Co -1.01 -1.34 -1.29; Co 0.67 1.54 -1.29; Co 1.82 -1.04 -1.20; Co -2.13 1.23 -1.21; Rh -0.84 0.49 -3.19; Co 0.48 -3.36 -1.24; Co 3.15 1.27 -1.24; Rh 0.47 -1.81 -3.26; Rh 1.81 0.50 -3.27; Co -3.53 -1.07 -1.26; Co -0.83 3.59 -1.26"}, "saddle of the exchange": {"energy_over_the_lowest_site_eV": 0.496, "nearest_neighbours_A": "1 Co at 2.15, 1 Co at 2.26, 1 Co at 2.41, 1 Rh at 2.45", "height_over_the_clean_slab's_outermost_atom_A": 0.32, "most_displaced_atom_of_the_slab": "Co, by 1.43 Å, with its neighbours 1 Co at 2.13, 1 Mo at 2.15, 1 Co at 2.33, 1 Rh at 2.36 Å", "adatom's_Bader_charge_e": 0.55, "adatom's_Hirshfeld_moment_muB_along_the_top_layer's": -0.53, "change_in_the_work_function_eV": 0.11, "adatom's_rough_share_of_the_motion_along_the_path": 0.21, "atoms_around_the_adatom_A": "Mo 0.00 0.00 0.00; Co 0.61 -2.04 -0.34; Co -1.44 1.71 -0.31; Co 1.65 1.73 -0.33; Rh 0.19 0.86 -2.29; Co -2.66 -0.60 -0.28; Rh -1.14 -1.44 -2.16; Co 2.85 -0.61 -0.31; Rh 1.57 -1.43 -2.40; Co -1.43 -3.17 -0.22; Rh -2.51 0.86 -2.33; Rh 2.86 0.86 -2.33; Co 0.28 3.98 -0.33; Rh -1.13 3.18 -2.36"}, "end of the exchange": {"nearest_neighbours_A": "1 Rh at 2.48, 2 Rh at 2.56, 1 Co at 2.72, 1 Co at 2.73, 2 Co at 2.76, 2 Co at 2.77", "height_over_the_clean_slab's_outermost_atom_A": 0.07, "most_displaced_atom_of_the_slab": "Co, by 3.05 Å, with its neighbours 2 Co at 2.17, 1 Co at 2.38 Å", "place": "in the place of the atom that it pushed out", "adatom's_Bader_charge_e": 0.62, "adatom's_Hirshfeld_moment_muB_along_the_top_layer's": -0.58, "change_in_the_work_function_eV": -0.18, "atoms_around_the_adatom_A": "Mo 0.00 0.00 0.00; Rh 1.28 -0.74 -1.99; Rh -0.07 1.57 -2.01; Rh -1.40 -0.73 -2.01; Co 1.31 2.39 -0.05; Co -1.42 -2.33 -0.05; Co 2.74 0.27 -0.05; Co 1.14 -2.51 -0.05; Co -1.43 2.37 -0.05; Co -2.77 0.05 -0.05; Co 2.25 -1.30 1.36; Rh 2.59 1.61 -2.09; Rh -0.10 -3.06 -2.09; Rh -2.75 1.58 -2.04"}, "other site 1": {"energy_over_the_lowest_site_eV": 0.427, "place": "an fcc hollow (above no atom of the second layer)", "nearest_neighbours_A": "3 Co at 2.16", "height_over_the_clean_slab's_outermost_atom_A": 1.09, "most_displaced_atom_of_the_slab": "Co, by 0.32 Å", "adatom's_Bader_charge_e": 0.52, "adatom's_Hirshfeld_moment_muB_along_the_top_layer's": -0.59, "change_in_the_work_function_eV": -0.32, "atoms_around_the_adatom_A": "Mo 0.00 0.00 0.00; Co 0.00 1.87 -1.09; Co 1.62 -0.93 -1.09; Co -1.62 -0.93 -1.09; Co -2.66 1.53 -1.05; Co 2.66 1.53 -1.05; Co 0.00 -3.07 -1.05; Rh 0.00 -1.52 -3.02; Rh 1.32 0.76 -3.02; Rh -1.32 0.76 -3.02"}, "rearranged structure": {"energy_over_the_lowest_site_eV": -0.389, "nearest_neighbours_A": "2 Rh at 2.52, 1 Rh at 2.53, 1 Co at 2.60, 1 Co at 2.71, 4 Co at 2.72", "height_over_the_clean_slab's_outermost_atom_A": 0.04, "most_displaced_atom_of_the_slab": "Co, by 2.61 Å, with its neighbours 1 Co at 2.22, 1 Rh at 2.50, 1 Rh at 2.52, 1 Co at 2.58, 1 Rh at 2.60, 1 Mo at 2.60, 1 Co at 2.64 Å", "adatom's_Bader_charge_e": 0.59, "adatom's_Hirshfeld_moment_muB_along_the_top_layer's": -0.7, "change_in_the_work_function_eV": -0.22, "atoms_around_the_adatom_A": "Mo 0.00 0.00 0.00; Rh 1.32 -0.78 -2.00; Rh -0.01 1.54 -2.00; Rh -1.35 -0.78 -1.99; Co 2.60 0.08 -0.01; Co 1.36 2.34 -0.03; Co -1.35 -2.36 -0.02; Co -1.38 2.34 -0.03; Co -2.72 0.02 -0.02; Co 1.33 -2.38 -0.01; Rh 2.67 1.55 -2.02; Rh -0.01 -3.09 -2.01; Rh -2.69 1.54 -2.02"}}, "in_the_other_searches": {"r²SCAN+rVV10": {"lowest site": {"place": "an hcp hollow (above an atom of the second layer)", "nearest_neighbours_A": "1 Co at 2.26, 2 Co at 2.28, 1 Rh at 2.63", "size_of_the_adatom's_moment_muB": 1.36}, "saddle of the easiest hop": {"place": "0.2 Å from an fcc hollow (above no atom of the second layer)", "nearest_neighbours_A": "1 Co at 2.17, 1 Co at 2.27, 1 Co at 2.35", "size_of_the_adatom's_moment_muB": 1.89}}}, "clean_surface": {"work_function_eV": {"PBEsol": 4.93, "r²SCAN+rVV10": 4.7, "RPBE": 4.53}, "top_layer's_d_band_centre_from_the_Fermi_level_eV": {"PBEsol": {"Co": -1.33}}, "largest_Hirshfeld_moment_of_an_atom_muB": {"PBEsol": 1.87, "r²SCAN+rVV10": 2.09, "RPBE": 1.96}}, "free_atom": {"moment_muB": {"PBEsol": 6.0, "r²SCAN+rVV10": 6.0, "RPBE": 6.0}}, "notes_on_the_results": {"doubts": ["r²SCAN+rVV10 converged on a lower saddle than the one given, which the search's last paths don't include, so it may have missed a lower route.", "The search met a structure in which the atom has gone beneath the surface, or displaced or reacted with its atoms, and which is 0.39 eV lower in PBEsol and 0.56 eV lower in r²SCAN+rVV10. So any barriers are those of a metastable adatom, and the barrier to that structure, which wasn't calculated, may be lower.", "At the lowest site the atom lies at least partly within the top layer, so it is no ordinary adatom, and a hop's barrier includes its climb out."]}, "run_times": ["r²SCAN+rVV10 relaxation of a bulk metal in the DFT code (1 atoms): 9 s on 8 vCPUs (AMD EPYC).", "r²SCAN+rVV10 relaxation of a clean slab (64 atoms): 2,576 s on 16 vCPUs (AMD EPYC).", "PBEsol relaxation of a bulk metal in the DFT code (1 atoms): 8 s on 8 vCPUs (AMD EPYC).", "PBEsol relaxation of a clean slab, 2 runs (64 atoms): 68 to 389 s each on 16 vCPUs (AMD EPYC).", "search for sites and paths on the learned potential PET-OMat-S v1.0.0 (65 atoms): 98 s on 8 vCPUs (AMD EPYC).", "PBEsol single points that steer the search in the DFT code, 4 runs (65 atoms): 183 to 276 s each on 16 vCPUs (AMD EPYC, Intel Xeon).", "search for sites and paths on the learned potential PET-OMat-S v1.0.0, corrected to the DFT points so far, 9 runs (65 atoms): 136 to 568 s each on 8 vCPUs (AMD EPYC, Intel Xeon).", "PBEsol points that settle a minimum, and its search for lower states, in the DFT code, 4 runs (65 atoms): 280 to 876 s each on 16 vCPUs (AMD EPYC, Intel Xeon).", "PBEsol points that settle a saddle, and its search for lower states, in the DFT code, 2 runs (65 atoms): 530 to 531 s each on 16 vCPUs (Intel Xeon, Intel Xeon 6975P-C).", "PBEsol single point of a clean slab, with the search for lower states, in the DFT code (64 atoms): 314 s on 16 vCPUs (AMD EPYC).", "PBEsol states of a free atom in the DFT code (1 atoms): 10 s on 8 vCPUs (AMD EPYC).", "PBEsol single points for the adatom's vibrations in the DFT code, 2 runs (65 atoms): 282 to 357 s each on 16 vCPUs (AMD EPYC).", "r²SCAN+rVV10 single point of a clean slab, with the search for lower states, in the DFT code (64 atoms): 1,077 s on 16 vCPUs (AMD EPYC).", "r²SCAN+rVV10 states of a free atom in the DFT code (1 atoms): 32 s on 8 vCPUs (AMD EPYC).", "r²SCAN+rVV10 points that settle a minimum, and its search for lower states, in the DFT code, 4 runs (65 atoms): 1,996 to 6,313 s each on 16 vCPUs (AMD EPYC, AMD EPYC 9755, Intel Xeon).", "r²SCAN+rVV10 points that settle a saddle, and its search for lower states, in the DFT code, 7 runs (65 atoms): 1,883 to 10,335 s each on 16 vCPUs (AMD EPYC, Intel Xeon, Intel Xeon 6975P-C).", "r²SCAN+rVV10 single points that steer the search in the DFT code, 4 runs (65 atoms): 1,117 to 2,244 s each on 16 vCPUs (AMD EPYC 9755, Intel Xeon, Intel Xeon 6975P-C).", "RPBE relaxation of a bulk metal in the DFT code (1 atoms): 8 s on 8 vCPUs (AMD EPYC).", "RPBE relaxation of a clean slab, 2 runs (64 atoms): 121 to 280 s each on 16 vCPUs (AMD EPYC, Intel Xeon).", "RPBE single point of a clean slab, with the search for lower states, in the DFT code (64 atoms): 278 s on 16 vCPUs (AMD EPYC).", "RPBE states of a free atom in the DFT code (1 atoms): 9 s on 8 vCPUs (AMD EPYC).", "RPBE points that settle a minimum, and its search for lower states, in the DFT code (65 atoms): 444 s on 16 vCPUs (Intel Xeon 6975P-C).", "RPBE points that settle a saddle, and its search for lower states, in the DFT code, 2 runs (65 atoms): 461 to 653 s each on 16 vCPUs (AMD EPYC)."]}